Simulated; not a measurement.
{"formula": "Sr2AmOsO6", "space_group": "P2_1/c", "property": "electric field gradients and quadrupole couplings", "method": {"name": "r²SCAN", "program": "dft", "known_error": "These runs use the DFT code's usual PAW data, as the ground state did."}, "notes": ["The gradients are for atoms at rest. Vzz is the tensor's principal value of largest size. A coupling is the size of eQVzz/h, for the isotope's tabulated quadrupole moment Q (Stone, IAEA, INDC(NDS)-0833, 2021). A site's number counts its element's sites in the structure's order.", "Spin–orbit coupling is left out, which can move the gradients at and beside Am and Os. In our tests it moved some heavy elements' by next to nothing, and Bi's in Bi₂Se₃ by over half.", "We haven't compared a gradient at Os with measurement, so the known error doesn't cover it.", "The gradients are those of the magnetic state, whose order, uneven filling of the orbitals or slight distortion can give a site a gradient or an asymmetry that the structure's symmetry forbids. Where it makes a site's atoms differ, the largest is given. An NQR line leaves out the hyperfine field of that order, which would split it.", "The gradient at Os depends on how its open d shell is filled, which spin–orbit coupling, left out here, can change. In our tests on four salts of Fe with nearly degenerate d orbitals, the splittings were mostly 1.6 to 3 times too large.", "The remaining notes are on the crystal's structure and ground state.", "Nearly all the compounds of Am from which the hull is built are copies of like elements' compounds, so a missing competing phase is likelier than usual.", "A partly filled 5f shell has several states in r²SCAN, and a calculation can end in one that is up to 0.1 eV per atom above the lowest, with another gap and another ranking of the magnetic orders. In our tests against measurement, r²SCAN bound trivalent americium too weakly, by about 0.8 eV for each Am atom, and tetravalent by 0.4. So it can make americium divalent where it really isn't.", "The ground state's moments on americium are the spins alone, without the orbital moments that spin–orbit coupling brings. In trivalent americium, the usual kind, the orbital moment cancels the spin, so americium may really have no moment.", "r²SCAN puts the filled 5f levels of americium too high and the empty ones too low, which can close a gap, and then makes its magnetic order unreliable.", "Without a U, r²SCAN can turn an insulating oxide or halide with moments into a metal.", "The magnetic orders were compared without spin–orbit coupling, which is strong on Os, and can change which is lowest.", "r²SCAN can give a metal moments that are too large, or that the real one lacks, and can choose the wrong order."], "caution": "Some of these results are doubtful; see the notes after them.", "values": {"sites": {"Sr": {"Vzz_1e21_V_per_m2": -4.57, "asymmetry": 0.18, "isotope": "87Sr", "quadrupole_coupling_size_MHz": 33.7, "highest_NQR_line_MHz": 5.6}, "Am": {"Vzz_1e21_V_per_m2": null}, "Os": {"Vzz_1e21_V_per_m2": -5.74, "asymmetry": 0.71, "Vzz_axis": "towards a neighbouring O", "isotope": "189Os", "quadrupole_coupling_size_MHz": 119, "highest_NQR_line_MHz": 64.5}, "O1": {"Vzz_1e21_V_per_m2": 5.77, "asymmetry": 0.07, "isotope": "17O", "quadrupole_coupling_size_MHz": 3.57, "highest_NQR_line_MHz": 1.07}, "O2": {"Vzz_1e21_V_per_m2": 4.72, "asymmetry": 0.32, "isotope": "17O", "quadrupole_coupling_size_MHz": 2.92, "highest_NQR_line_MHz": 0.86}, "O3": {"Vzz_1e21_V_per_m2": 5.56, "asymmetry": 0.31, "isotope": "17O", "quadrupole_coupling_size_MHz": 3.44, "highest_NQR_line_MHz": 1.01}}}, "structure": {"cell": {"a": 5.832, "b": 5.923, "c": 10.005, "beta": 124.72}, "sites": [["Sr", "4e", 0.2627, 0.0411, 0.7512], ["Am", "2a", 0, 0, 0], ["Os", "2d", 0.5, 0, 0.5], ["O", "4e", 0.1853, 0.0265, 0.2674], ["O", "4e", 0.2734, 0.6944, 0.0422], ["O", "4e", 0.3564, 0.2295, 0.0475]], "relaxed_in": "r²SCAN", "starting_structure": "a guess, made by putting other elements into another crystal's structure, with its cell estimated from like compounds, by learned potentials and a fit to DFT's volumes"}, "ground_state": {"method": "r²SCAN", "program": "dft", "energy_above_hull_meV_per_atom": 4, "magnetic_order": "ferrimagnetic", "kind_of_order_is_decided_in_this_method": false}, "notes_on_the_results": {"notes": ["In 10²¹ V/m², Vzz comes out as +16.7 (asymmetry 0.68) at Am. That isn't given as a value, since the f shell may be partly filled, and this calculation can't be relied on for which of its orbitals are filled.", "By Löwdin's projections in the DFT code, Os's d orbitals hold 5.77 electrons, and dxy + dx²−y² − (dxz + dyz)/2 − dz² is 0.00, with z along the axis of Vzz. These counts move charge from anions to cations, so they compare only between sites with like neighbours, and to about 0.03 electron. A positive imbalance makes Vzz more positive, but uneven p orbitals, which aren't counted, often outweigh it.", "At Sr, O1, O2 and O3, a coarser mesh of k-points may change the gradient by up to a quarter, or by 0.04 × 10²¹ V/m² where it is small.", "The remaining notes are on the crystal's structure and ground state.", "The magnetic order is undecided, since the lowest states are too close to rank with confidence.", "The gap depends on the order: in r²SCAN and on the same k-points, another state, with opposed spins and no net moment, has a gap of 0.25 eV.", "Spin–orbit coupling takes the ground state's density of states at the Fermi level from 0.03 to 0.18 per eV per atom."]}, "run_times": {"this_property": ["r²SCAN single point with electric field gradients (20 atoms, 672 k-points, spin-polarised): 2.6 min on 16 vCPUs (Intel Xeon).", "r²SCAN single point with electric field gradients on a coarser k-mesh as a check (20 atoms, 300 k-points, spin-polarised): 2.0 min on 16 vCPUs (Intel Xeon).", "r²SCAN single point (20 atoms, 384 k-points, spin-polarised): 3.4 min on 16 vCPUs (Intel Xeon).", "Together these used 2.1 vCPU-hours."]}}